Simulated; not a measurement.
{"formula": "Sr2NiSbN", "space_group": "P4/mmm", "property": "relaxed structure and formation energy", "method": {"name": "r²SCAN", "program": "dft", "known_error": "On compounds other than oxides and halides in our tests, it missed measured formation enthalpies by 0.06 eV per atom and volumes by 1.6% on average. Its competing phases and elements may have used any of our builds. Put on one zero, their energies agreed within 0.13 meV per atom in nine of ten, but about one magnetic run in fifty ended in another state."}, "notes": ["A learned potential took the relaxation's first steps, and DFT finished it. No distortion of lower symmetry was looked for, except any that an order of spins or orbitals brings, so the crystal may be unstable against one.", "The values with spin–orbit coupling rest on a further run, with no atom moved. All the others leave it out.", "The hull is built from a list of measured and predicted phases of these elements, in the same method. Most of those were relaxed by a learned potential and then loosely by DFT, which in a few left the potential's cell as it was.", "In our tests the cohesive energies of 22 transition metals missed by 0.4 eV per atom on average, and a compound carries its elements' errors in proportion.", "The states at the Fermi level are averaged over about 0.1 eV.", "Our list of phases has no other structure of this formula, so none was compared."], "values": {"formation_energy_eV_per_atom": -0.791, "energy_above_hull_meV_per_atom": 65, "cohesive_energy_eV_per_atom": 3.91, "band_gap_eV": 0.0, "states_at_fermi_level_per_eV_per_atom": 0.32, "unenhanced_sommerfeld_coefficient_mJ_per_K2_per_mol_of_atoms": 0.76, "density_g_per_cm3": 5.36, "volume_Å3_per_atom": 22.89, "magnetic_order": "none", "formation_energy_with_spin_orbit_eV_per_atom": -0.793, "band_gap_with_spin_orbit_eV": 0.0, "states_at_fermi_level_with_spin_orbit_per_eV_per_atom": 0.33, "dimensions_of_bonding": 3, "is_polar": false, "nearest_neighbours_Å": {"Ni–N": 1.77, "Sr–N": 2.85, "Sr–Sb": 3.35}, "neighbours": {"Sr": "2 N at 2.85 Å (180° apart), 4 Ni at 3.35 Å and 4 Sb at 3.35 Å", "Ni": "2 N at 1.77 Å (180° apart) and 8 Sr at 3.35 Å", "Sb": "8 Sr at 3.35 Å", "N": "2 Ni at 1.77 Å (180° apart) and 4 Sr at 2.85 Å [NNi₂Sr₄ octahedron, uneven bonds]"}, "shortest_distances_of_other_pairs_Å": {"Sr–Sr": 3.53, "Ni–Ni": 3.53, "Sb–Sb": 3.53}, "lowest_mixture_of_other_formulas": [{"formula": "SrNiN", "space_group": "Pnma", "share_of_atoms": 0.514, "formation_energy_eV_per_atom": -0.643, "structure_is_from": "the Materials Project"}, {"formula": "Sr5Sb4", "space_group": "Cmce", "share_of_atoms": 0.386, "formation_energy_eV_per_atom": -1.251, "structure_is_by_analogy": true}, {"formula": "NiSb", "space_group": "P6_3/mmc", "share_of_atoms": 0.057, "formation_energy_eV_per_atom": -0.255, "structure_is_from": "the Materials Project"}, {"formula": "SrN2", "space_group": "I4/mmm", "share_of_atoms": 0.043, "formation_energy_eV_per_atom": -0.654, "structure_is_from": "the Materials Project"}], "energy_above_that_mixture_meV_per_atom": 65}, "structure": {"cell": {"a": 5.693, "c": 3.531}, "sites": [["Sr", "2e", 0, 0.5, 0.5], ["Ni", "1a", 0, 0, 0], ["Sb", "1c", 0.5, 0.5, 0], ["N", "1b", 0, 0, 0.5]], "relaxed_in": "r²SCAN", "before_relaxation": {"source": "a calculated one from the Alexandria database", "space_group": "P4/mmm", "cell": {"a": 5.72, "c": 3.558}, "sites": [["Sr", "2e", 0, 0.5, 0.5], ["Ni", "1a", 0, 0, 0], ["Sb", "1c", 0.5, 0.5, 0], ["N", "1b", 0, 0, 0.5]]}}, "notes_on_the_results": {"notes": ["The formation energy is relative to fcc Sr (ferromagnetic in r²SCAN, unlike the real metal; the moments lower that metal by about 8 meV per Sr atom), ferromagnetic fcc Ni, rhombohedral Sb and N₂ molecules.", "Weak moments appear on a coarse mesh of k-points, but not on the finest."]}, "run_times": {"relaxation_and_ground_state": ["The learned potential PET-OMat, first guess at the structure, which DFT may not use (5 atoms): 11 s on 4 vCPUs (AMD EPYC).", "r²SCAN single point, 14 runs: from 7 s (5 atoms, 252 k-points, light settings) to 23 s (5 atoms, 720 k-points, spin-polarised) on 4 vCPUs (AMD EPYC), summing to 3.0 min.", "r²SCAN relaxation, 2 runs (5 atoms, 350 k-points, spin-polarised, 5 steps): 21 to 22 s each on 4 vCPUs (AMD EPYC).", "r²SCAN single point with band energies (5 atoms, 384 k-points, bands at 188 k-points): 12 s on 4 vCPUs (AMD EPYC).", "r²SCAN single point with density of states (5 atoms, 200 k-points, 1,600-point k-mesh for the density of states): 11 s on 4 vCPUs (AMD EPYC).", "r²SCAN+SOC single point with density of states (5 atoms, 200 k-points, 1,600-point k-mesh for the density of states): 13 s on 16 vCPUs (AMD EPYC).", "Together these used 21 vCPU-minutes."]}}